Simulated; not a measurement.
{"formula": "NbPtGa2", "space_group": "P4/mmm", "property": "plasma frequency and Fermi velocity", "method": {"name": "r²SCAN", "program": "The DFT code and BoltzTraP2 26.3.1", "known_error": "In our tests on 28 metals, its plasma frequencies missed the measured ones by 13% in the median and were mostly too high, most of all in the magnets Fe and FeSn, at 1.7 and 2.6 times the measured."}, "notes": ["BoltzTraP2 interpolated the bands from 295 irreducible k-points. The sums over the Fermi surface are at 300 K, without spin–orbit coupling. The plasma frequency is Drude's, unscreened. All electrons are taken to have one mean free path λ, which isn't calculated. Correlations that make electrons heavier are left out."], "structure": {"cell": {"a": 4.071, "c": 3.758}, "sites": [["Nb", "1a", 0, 0, 0], ["Pt", "1c", 0.5, 0.5, 0], ["Ga", "2e", 0, 0.5, 0.5]], "relaxed_in": "r²SCAN", "starting_structure": "a calculated one from the Alexandria database"}, "values": {"plasma_frequency_eV": 5.15, "rms_fermi_velocity_1e5_m_per_s": 5.79, "resistivity_times_mean_free_path_1e-16_ohm_m2": 11.5, "lowest_plasma_frequency_eV": 4.82, "highest_plasma_frequency_eV": 5.31, "resistivity_times_mean_free_path_along_best_axis_1e-16_ohm_m2": 11.3, "resistivity_times_mean_free_path_along_worst_axis_1e-16_ohm_m2": 11.6}, "ground_state": {"method": "r²SCAN", "program": "dft", "energy_above_hull_meV_per_atom": 122, "magnetic_order": "none"}, "notes_on_the_results": {"notes": ["The plasma frequency is 5.31 eV in the ab plane and 4.82 along c, with a root mean square of 5.15. On their own k-mesh, these sums have 0.47 states per eV and atom at the Fermi level.", "The resistivity times λ is 11.6 × 10⁻¹⁶ Ω m² in the ab plane and 11.3 along c, with a harmonic mean of 11.5."]}, "run_times": {"this_property": ["r²SCAN single point with band energies, 3 runs (4 atoms, 686 k-points): from 14 s (bands at 120 k-points) to 45 s (bands at 320 k-points) on 4 vCPUs (Intel Xeon), summing to 76 s.", "BoltzTraP2, band interpolation and Boltzmann transport, 2 runs (4 atoms, 3 bands): 10 s (120 irreducible k-points) and 10 s (295 irreducible k-points) on 4 vCPUs (AMD EPYC).", "Together these used 6.4 vCPU-minutes."]}}